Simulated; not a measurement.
{"molecule": "OsCp2", "what": "How bis(cyclopentadienyl)osmium ionises, takes up an electron and breaks into ions, in the gas", "formula": "C10H10Os", "ligands": {"Cp": "cyclopentadienyl"}, "about": "Each species is calculated as one molecule in vacuum, in its lowest form found. Molecules are chosen to fill series, and some have never been made.", "series": ["The ions of MCp2, in the gas", "The ions of OsX2, in the gas", "Ions by the loss of Cp from MCp2, in the gas", "Ions by the loss of X from OsX2, in the gas"], "method": {"program": "PySCF 2.15.1, with density fitting. Our own code converges most of its orbitals, by direct minimisation, moves the atoms, and does some of its sums in a faster order.", "structures": "Relaxed in ωB97X-D3(BJ) and def2-TZVP (def2-SVP on C and H past 12 atoms), with core potentials beyond Kr, and with diffuse s and p functions for an anion. Differences of its forces gave the harmonic vibrations. Hirshfeld's charges and spins rest on spherical, spin-restricted Hartree–Fock atoms in their ground configurations, with fractional fillings.", "search": "A neutral's shapes, conformers and spins were searched with the learned potential OrbMol-v2, and then with DFT. Each ion was relaxed in its likely spins, first in def2-SVP, from the neutral's structure, from forms that the potential proposed and, with up to 8 atoms, from stretched and bent ones. It's the lowest form that any start reached, even if its bonds changed. Other isomers weren't searched for, and may lie lower.", "energies": "Differences of single points on those structures, with all electrons and scalar relativity (X2C), in x2c-TZVPPall with diffuse s, p and d functions (on H, x2c-TZVPall with a diffuse s). Each electronic state is the lowest found in ωB97X-D3(BJ), and the other methods start from it. Open shells are unrestricted, and so is a singlet where that was found to lower it. The main method is ωB97M-V, whose VV10 term is added after convergence, and B2GP-PLYP is a double hybrid. Each species has the spin that is lowest in ωB97M-V, unless all three other functionals put another lower. PBE0, and r²SCAN more so, tend to spread a hole or an extra electron too widely, which makes such ions too stable. An anion counts only if it holds its electron, in ωB97M-V and at its own structure, since the energy of one that doesn't depends on the basis.", "CCSD(T)": "On BHandHLYP's determinant of the same state, in x2c-QZVPPall with diffuse s to f functions (on H, x2c-TZVPPall with diffuse s and p). The empty orbitals are cut to the natural ones with fillings over about 10⁻⁴, and MP2 adds the rest. The valence is correlated, with the outer core of groups 1 to 12 and the filled d shell of groups 13 and 14. It isn't extrapolated to a complete basis.", "shared_terms": "Every method's value includes the same spin–orbit shift, from two-component X2C with Boettger's screening, in a split-valence basis, with 30% exact and 70% non-collinear Slater exchange, whose spin part is scaled where a transition metal's spin would otherwise change. In tests that scaling itself lowered a state by up to 0.14 eV (2% of an ionisation energy), and which states had it isn't recorded. The shift can also miss much of a degenerate level's lowering, which matters most in small radicals of heavy metals. Adiabatic values and thresholds are for 0 K, with the same unscaled zero-point energies. Vertical ones have none. An affinity is positive where the anion lies below the neutral.", "neutrals_whose_search_was_refined_in_PBE0-D3(BJ)_in_dft": ["OsCp2", "OsCp", "Cp"]}, "checks_against_measurements": ["On 24 measured vertical ionisation energies of transition metals' compounds (d⁰ and d¹⁰ halides and oxides, metallocenes and two carbonyls), ωB97M-V is off by a mean of 0.22 eV (2.3%), which passes the limit of 5% that was set beforehand, as do its trends. Its mean signed error is -0.7%, and its largest is 0.64 eV. Its differences between related molecules are 32% off, and 27 of the 30 that are clearly not zero have the right sign. The other methods' mean errors are PBE0-D3(BJ) 3.5% on 24, r²SCAN-D4 4.2% on 24, B2GP-PLYP-D3(BJ) 4.2% on 24, CCSD(T) 1.6% on 16.", "On 23 measured adiabatic ionisation energies of transition metals' compounds (small oxides, carbonyls, Cp compounds and three monofluorides), ωB97M-V is off by a mean of 0.22 eV (2.9%), which passes the limit of 5% that was set beforehand, as do its trends. It had no case like this one, so this counts as unchecked.", "On 16 measured thresholds of dissociative ionisation (of halomethanes, three hydrides and three carbonyls), ωB97M-V is off by a mean of 0.25 eV (2.1%), which passes the limit of 3% that was set beforehand, as do its trends. It had no case like this one, so this counts as unchecked.", "Vertical affinities and the other thresholds have no check of their own."], "check_of_the_search": "120 of these molecules, of up to 25 atoms, were drawn at random and calculated again from other starts, with twice the search. Of 63 main-group ones, 59 kept their ionisation energies and adiabatic affinity within 0.05 eV (about 0.5% of an ionisation energy), and in 1 a value changed by over 0.2 eV or only one search found the ion. Of 57 with a transition metal, 54 kept their ionisation energies and adiabatic affinity within 0.05 eV (about 0.5% of an ionisation energy), and in none a value changed by over 0.2 eV or only one search found the ion.", "check_in_a_second_code": "Psi4 1.11 repeated ωB97M-V's single points for 56 small molecules drawn at random, from its own first guess and with no search for the electronic state. Of 99 adiabatic ionisation energies and affinities, 88 agree within 0.02 eV (about 0.2% of an ionisation energy, or 1% of an affinity), and 9 differ by over 0.1 eV. In 8 of those Psi4's total energies are the higher, as they would be if it stopped in a higher state. The median difference is 0.3 meV. ", "doubts": ["Some of these results are doubtful; see the notes after them."], "ionisation": {"vertical_ionisation_energy": {"eV": {"ωB97M-V": 6.9, "PBE0-D3(BJ)": 6.96, "r²SCAN-D4": 7.0, "B2GP-PLYP-D3(BJ)": 7.13}, "agreement": "They agree on its sign, and span 0.23 eV (3% of ωB97M-V's).", "no_value": {"CCSD(T)": "Its run crashed, or ran out of time or memory."}, "of_which_eV": {"spin–orbit": -0.28}}, "adiabatic_ionisation_energy": {"eV": {"ωB97M-V": 6.85, "PBE0-D3(BJ)": 6.92, "r²SCAN-D4": 6.93, "B2GP-PLYP-D3(BJ)": 7.07, "CCSD(T)": 7.07}, "agreement": "They agree on its sign, and span 0.22 eV (3% of ωB97M-V's).", "of_which_eV": {"zero-point": 0.01, "spin–orbit": -0.18}}, "the_ion's_relaxation_from_the_neutral's_structure_in_ωB97M-V_eV": -0.16, "the_orbital_that_is_emptied_in_ωB97M-V": {"percent_on": {"Os 5d": 82, "C 2p": 17}, "rms_radius_Å": 1.4, "without_that_electron_it_is_a": "doublet"}}, "attachment": {"notes": ["At the neutral's structure, OsCp2⁻ isn't bound in these calculations, so no vertical affinity is given.", "No form of OsCp2⁻ was found that holds its electron and lies less than 1 eV above OsCp2, in ωB97X-D3(BJ) and without zero-point energy."]}, "breaking": {"a_threshold_is": "The least energy that an electron has to bring, for two parts at rest in their lowest forms. An ion can appear later than that, since no barrier or rate of breaking is calculated, and attachment happens only at the molecule's resonances, which aren't calculated either. A negative threshold means that the step gives out energy. To break a bond into neutrals or an ion pair, an electron usually has to excite the molecule first, which can take several eV more than the energy given. Only the breaks that are listed were calculated, and another, such as one within a ligand or the loss of H2 or HX, may need less.", "breaks": [{"parts": [{"species": "OsCp", "name": "(cyclopentadienyl)osmium", "spins": {"OsCp": "doublet", "OsCp⁺": "singlet", "OsCp⁻": "triplet"}, "in_ωB97M-V_eV": {"adiabatic ionisation energy": 6.03, "adiabatic electron affinity": 0.73}}, {"species": "Cp", "name": "cyclopentadienyl radical", "spins": {"Cp": "doublet", "Cp⁺": "triplet", "Cp⁻": "singlet"}, "in_ωB97M-V_eV": {"adiabatic ionisation energy": 8.32, "adiabatic electron affinity": 1.78}}], "thresholds": [{"bond dissociation energy at 0 K": "OsCp2 → OsCp + Cp", "eV": {"ωB97M-V": 6.8, "PBE0-D3(BJ)": 6.66, "r²SCAN-D4": 6.49, "B2GP-PLYP-D3(BJ)": 6.93, "CCSD(T)": 6.68}, "agreement": "They agree on its sign, and span 0.44 eV (6% of ωB97M-V's).", "of_which_eV": {"zero-point": -0.26, "spin–orbit": -0.17}}, {"dissociative ionisation": "e⁻ + OsCp2 → OsCp⁺ + Cp + 2 e⁻", "eV": {"ωB97M-V": 12.82, "PBE0-D3(BJ)": 12.79, "r²SCAN-D4": 12.74, "B2GP-PLYP-D3(BJ)": 13.04, "CCSD(T)": 12.9}, "agreement": "They agree on its sign, and span 0.30 eV (2% of ωB97M-V's).", "of_which_eV": {"zero-point": -0.19, "spin–orbit": 0.0}, "dissociation_energy_of_OsCp2⁺_into_these_in_ωB97M-V_eV": 5.98}, {"dissociative ionisation": "e⁻ + OsCp2 → OsCp + Cp⁺ + 2 e⁻", "eV": {"ωB97M-V": 15.11, "PBE0-D3(BJ)": 14.9, "r²SCAN-D4": 14.68, "B2GP-PLYP-D3(BJ)": 15.12, "CCSD(T)": 15.07}, "agreement": "They agree on its sign, and span 0.44 eV (3% of ωB97M-V's).", "of_which_eV": {"zero-point": -0.19, "spin–orbit": -0.17}, "dissociation_energy_of_OsCp2⁺_into_these_in_ωB97M-V_eV": 8.27}, {"dissociative attachment": "e⁻ + OsCp2 → OsCp⁻ + Cp", "eV": {"ωB97M-V": 6.07, "PBE0-D3(BJ)": 5.92, "r²SCAN-D4": 5.64, "B2GP-PLYP-D3(BJ)": 6.19, "CCSD(T)": 5.94}, "agreement": "They agree on its sign, and span 0.55 eV (9% of ωB97M-V's).", "of_which_eV": {"zero-point": -0.32, "spin–orbit": -0.15}}, {"dissociative attachment": "e⁻ + OsCp2 → OsCp + Cp⁻", "eV": {"ωB97M-V": 5.01, "PBE0-D3(BJ)": 4.92, "r²SCAN-D4": 4.8, "B2GP-PLYP-D3(BJ)": 5.1, "CCSD(T)": 4.86}, "agreement": "They agree on its sign, and span 0.30 eV (6% of ωB97M-V's).", "of_which_eV": {"zero-point": -0.26, "spin–orbit": -0.17}}, {"ion pair": "e⁻ + OsCp2 → OsCp⁺ + Cp⁻ + e⁻", "eV": {"ωB97M-V": 11.04, "PBE0-D3(BJ)": 11.06, "r²SCAN-D4": 11.05, "B2GP-PLYP-D3(BJ)": 11.2, "CCSD(T)": 11.09}, "agreement": "They agree on its sign, and span 0.16 eV (1% of ωB97M-V's).", "of_which_eV": {"zero-point": -0.19, "spin–orbit": 0.0}}]}], "notes": ["In ωB97M-V the lowest dissociative ionisation here is e⁻ + OsCp2 → OsCp⁺ + Cp + 2 e⁻, at 12.82 eV. It's the lowest in the other methods too.", "In ωB97M-V the lowest dissociative attachment here is e⁻ + OsCp2 → OsCp + Cp⁻, at 5.01 eV. It's the lowest in the other methods too."]}, "structures": [{"species": "OsCp2", "spin": "singlet", "in_ωB97X-D3(BJ)": {"parts": [{"part": "Os", "count": 1, "Hirshfeld_charge_e": 0.1}, {"part": "Cp", "count": 2, "distances_Å": {"Os–C": [2.184, 2.184, 2.184, 2.184, 2.184]}, "Hirshfeld_charge_e": -0.05}], "angles_degrees": {"Cp–Os–Cp": [180]}, "zero_point_energy_eV": 4.664, "atoms_Å": "Os 0.000 0.000 0.000; C 1.326 -1.637 -0.576; C 1.165 -0.746 -1.690; C 1.666 0.543 -1.303; C 2.137 0.448 0.049; C 1.927 -0.899 0.499; H 1.060 -2.692 -0.557; H 0.755 -1.007 -2.664; H 1.703 1.430 -1.933; H 2.593 1.251 0.626; H 2.196 -1.297 1.476; C -1.361 0.017 1.707; C -1.963 -0.720 0.632; C -2.123 0.171 -0.481; C -1.622 1.459 -0.094; C -1.151 1.364 1.259; H -1.126 -0.372 2.697; H -2.263 -1.766 0.663; H -2.568 -0.080 -1.443; H -1.620 2.357 -0.711; H -0.729 2.176 1.848"}}, {"species": "OsCp2⁺", "spin": "doublet", "⟨S²⟩_in_ωB97M-V": 0.75, "starts_relaxed": {"by the learned potential": 28, "by DFT": 2}, "in_ωB97X-D3(BJ)": {"parts": [{"part": "Os", "count": 1, "Hirshfeld_charge_e": 0.32, "Hirshfeld_spin": 0.88}, {"part": "Cp", "count": 2, "distances_Å": {"Os–C": [2.181, 2.185, 2.233, 2.242, 2.275]}, "Hirshfeld_charge_e": 0.34, "Hirshfeld_spin": 0.06}], "angles_degrees": {"Cp–Os–Cp": [180]}, "zero_point_energy_eV": 4.672, "atoms_Å": "Os 0.000 0.000 0.000; C 1.384 -1.647 -0.600; C 1.284 -0.766 -1.715; C 1.741 0.521 -1.313; C 2.139 0.445 0.062; C 1.918 -0.906 0.507; H 1.107 -2.701 -0.594; H 0.889 -1.023 -2.698; H 1.779 1.409 -1.944; H 2.569 1.256 0.650; H 2.158 -1.307 1.492; C -1.352 0.024 1.712; C -2.017 -0.698 0.665; C -2.225 0.195 -0.426; C -1.691 1.467 -0.073; C -1.150 1.373 1.251; H -1.089 -0.368 2.693; H -2.315 -1.746 0.696; H -2.682 -0.063 -1.382; H -1.694 2.355 -0.705; H -0.706 2.189 1.821"}}], "notes_on_the_results": {"doubts": ["OsCp keeps 2 imaginary modes, of up to 76i cm⁻¹, which pushing the atoms that way didn't remove.", "The quintet of OsCp⁻ lies too close to its triplet to be sure of its spin."]}, "run_times": ["ωB97X-D3(BJ) relaxations of a neutral species, with its vibrations, and its single points in four functionals and with spin–orbit coupling, and its ions at that structure, its Hartree–Fock orbitals and its dipole in small fields, in PySCF (21 atoms): 889 s on 16 vCPUs (AMD EPYC).", "CCSD(T) in a quadruple-zeta basis, in PySCF, 2 runs (21 atoms): 2,774 to 20,343 s each on 60 vCPUs (AMD EPYC, Intel Xeon).", "CCSD(T) in a quadruple-zeta basis, in PySCF, with no result as it ran out of memory, 2 runs: 344 to 415 s each on 60 vCPUs (Intel Xeon).", "CCSD(T) in a quadruple-zeta basis, in PySCF, with no result as it passed its time limit: 21,604 s on 60 vCPUs (Intel Xeon).", "search over the ions' shapes, conformers and spins, with the learned potential OrbMol-v2, 3 runs (10 to 21 atoms): 28 to 186 s each on 4 vCPUs (AMD EPYC).", "ωB97X-D3(BJ) relaxations of a cation, with its vibrations, and its single points in four functionals and with spin–orbit coupling, in PySCF (21 atoms): 1,635 s on 16 vCPUs (AMD EPYC).", "ωB97X-D3(BJ) relaxations of an anion, in PySCF (21 atoms): 991 s on 16 vCPUs (Intel Xeon).", "ωB97X-D3(BJ) relaxations of a neutral species, with its vibrations, and its single points in four functionals and with spin–orbit coupling, and its ions at that structure, its Hartree–Fock orbitals and its dipole in small fields, in PySCF (11 atoms): 1,251 s on 8 vCPUs (AMD EPYC).", "CCSD(T) in a quadruple-zeta basis, in PySCF, 6 runs (11 atoms): 311 to 7,855 s each on 16 vCPUs (AMD EPYC).", "ωB97X-D3(BJ) relaxations of a cation, with its vibrations, and its single points in four functionals and with spin–orbit coupling, in PySCF (11 atoms): 549 s on 8 vCPUs (AMD EPYC).", "ωB97X-D3(BJ) relaxations of an anion, with its vibrations, and its single points in four functionals and with spin–orbit coupling, in PySCF (11 atoms): 1,767 s on 8 vCPUs (AMD EPYC).", "ωB97X-D3(BJ) relaxations of a neutral species, with its vibrations, and its single points in four functionals and with spin–orbit coupling, and its ions at that structure, its Hartree–Fock orbitals and its dipole in small fields, in PySCF (10 atoms): 519 s on 4 vCPUs (AMD EPYC).", "CCSD(T) in a quadruple-zeta basis, in PySCF, 3 runs (10 atoms): 145 to 487 s each on 8 vCPUs (AMD EPYC, Intel Xeon).", "ωB97X-D3(BJ) relaxations of a cation, with its vibrations, and its single points in four functionals and with spin–orbit coupling, in PySCF (10 atoms): 537 s on 4 vCPUs (AMD EPYC).", "ωB97X-D3(BJ) relaxations of an anion, with its vibrations, and its single points in four functionals and with spin–orbit coupling, in PySCF (10 atoms): 441 s on 4 vCPUs (AMD EPYC)."]}